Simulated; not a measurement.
{"formula": "Zr5Si2As2", "space_group": "Cmce", "property": "relaxed structure and formation energy", "method": {"name": "r²SCAN", "program": "dft", "known_error": "On compounds other than oxides and halides in our tests, it missed measured formation enthalpies by 0.06 eV per atom and volumes by 1.6% on average. Its competing phases and elements may have used any of our builds. Put on one zero, their energies agreed within 0.13 meV per atom in nine of ten, but about one magnetic run in fifty ended in another state."}, "notes": ["A learned potential took the relaxation's first steps, and DFT finished it. No distortion of lower symmetry was looked for, except any that an order of spins or orbitals brings, so the crystal may be unstable against one.", "The hull is built from a list of measured and predicted phases of these elements, in the same method. Most of those were relaxed by a learned potential and then loosely by DFT, which in a few left the potential's cell as it was.", "In our tests the cohesive energies of 22 transition metals missed by 0.4 eV per atom on average, and a compound carries its elements' errors in proportion.", "The states at the Fermi level are averaged over about 0.1 eV.", "A label such as Zr1 counts that element's sites, in the structure's order.", "The formation energy is relative to ω-Zr (lower in r²SCAN than its usual form), diamond Si and black As (not its usual form).", "Our list of phases has no other structure of this formula, so none was compared."], "values": {"formation_energy_eV_per_atom": -1.138, "energy_above_hull_meV_per_atom": 0, "cohesive_energy_eV_per_atom": 5.97, "band_gap_eV": 0.0, "states_at_fermi_level_per_eV_per_atom": 0.31, "unenhanced_sommerfeld_coefficient_mJ_per_K2_per_mol_of_atoms": 0.74, "density_g_per_cm3": 6.4, "volume_Å3_per_atom": 19.09, "magnetic_order": "none", "dimensions_of_bonding": 3, "is_polar": false, "nearest_neighbours_Å": {"Si–Si": 2.5, "Zr–As": 2.77, "Zr–Si": 2.77}, "neighbours": {"Zr1": "2 As at 2.77 Å, 4 Si (2 at 2.80 and 2 at 2.81 Å) and 8 Zr (4 at 3.21 and 4 at 3.23 Å)", "Zr2": "3 Si (1 at 2.77 and 2 at 2.79 Å), 3 As (1 at 2.78, 1 at 2.80 and 1 at 2.81 Å) and 9 Zr at 3.21 to 3.76 Å", "Si": "1 Si at 2.50 Å and 8 Zr at 2.77 to 2.81 Å", "As": "7 Zr at 2.77 to 2.81 Å"}, "lowest_mixture_of_other_formulas": [{"formula": "Zr3Si2", "space_group": "P4/mbm", "share_of_atoms": 0.556, "formation_energy_eV_per_atom": -0.928, "structure_is_from": "the Materials Project"}, {"formula": "ZrAs", "space_group": "P6_3/mmc", "share_of_atoms": 0.444, "formation_energy_eV_per_atom": -1.332, "structure_is_from": "the Materials Project"}], "energy_above_that_mixture_meV_per_atom": -31}, "structure": {"cell": {"a": 13.641, "b": 7.129, "c": 7.066}, "sites": [["Zr", "4a", 0, 0, 0], ["Zr", "16g", 0.1345, 0.1663, 0.3338], ["Si", "8f", 0, 0.1249, 0.6242], ["As", "8d", 0.203, 0, 0]], "relaxed_in": "r²SCAN", "before_relaxation": {"source": "a calculated one from the Alexandria database", "space_group": "Cmce", "cell": {"a": 13.69, "b": 7.143, "c": 7.085}, "sites": [["Zr", "4a", 0, 0, 0], ["Zr", "16g", 0.1345, 0.1664, 0.3337], ["Si", "8f", 0, 0.1254, 0.6245], ["As", "8d", 0.2032, 0, 0]]}}, "notes_on_the_results": {"notes": ["Through its 2 As, Zr1 shares corners with 12 Zr (Zr–As–Zr 71 to 143°). Through its 3 As, Zr2 shares edges with 2 Zr, and corners with 14 Zr (Zr–As–Zr 71 to 143°). That count leaves out Si.", "The relaxed crystal is itself among the listed phases, one from Alexandria.", "No lower state came from starting with parallel spins."]}, "run_times": {"relaxation_and_ground_state": ["The learned potential PET-MAD, first guess at the structure, which DFT may not use (18 atoms): 11 s on 4 vCPUs (Intel Xeon).", "r²SCAN single point, 2 runs (18 atoms): 18 s (96 k-points, light settings) and 27 s (36 k-points, spin-polarised) on 4 vCPUs (AMD EPYC).", "r²SCAN single point, 3 runs (18 atoms): from 12 s (96 k-points, spin-polarised, light settings) to 15 s (256 k-points) on 16 vCPUs (AMD EPYC), summing to 39 s.", "r²SCAN relaxation (18 atoms, 128 k-points, 5 steps): 15 s on 16 vCPUs (AMD EPYC).", "r²SCAN single point with band energies, 4 runs (18 atoms, 128 k-points): from 19 s (bands at 75 k-points) to 36 s (bands at 377 k-points) on 16 vCPUs (AMD EPYC), summing to 94 s.", "Together these used 43 vCPU-minutes."]}}